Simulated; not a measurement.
{"formula": "Bi2S3", "space_group": "Pnma", "property": "point defect", "of": {"defect": "S vacancy", "site": ["S", "4c", 0.2141, 0.25, 0.3067]}, "method": {"name": "HSE06 supercell at one k-point, with the atoms held where r²SCAN+rVV10 left them after a search in PBEsol, and corrected for its size", "program": "VASP 6.6.1, with our DFT code for the band gap and the permittivities, and pydefect 0.10.1 for the correction", "known_error": "Seven anion vacancies' levels were 0.5 eV from measured ones on average."}, "notes": ["Charges from +2 to 0 were calculated, in a supercell of 60 atoms whose images lie 11.1 Å apart. There, at one mean-value k-point, away from Γ, VASP relaxed nine defect structures with PBEsol, and then, with r²SCAN+rVV10, the best at each charge that the defect held. A relaxation stops, often at its first step in the second functional, once it is predicted to gain under 4 meV more in the first or 8 meV in the second, and that gain is counted. One that runs out of steps may have up to 50 meV left. The size correction (after Kumagai and Oba) uses a static permittivity of 19 to 95 by axis. Of three sites it is on the one that is lowest at a charge of +2, by 0.17 and 0.51 eV in PBEsol. Its other charges were started only there, and on another site its levels may differ.", "The remaining notes are on the crystal's structure and ground state.", "Without spin–orbit coupling, the gap in r²SCAN+rVV10 of a compound of Pb, Bi or Po can be far wider than the real one, as it is in PbTe and Bi₂Te₃.", "With spin–orbit coupling a gap in r²SCAN+rVV10 is usually too narrow, so it needn't be nearer the real one than the gap without."], "caution": "Some of these results are doubtful; see the notes after them.", "structure": {"cell": {"a": 11.361, "b": 3.987, "c": 11.076}, "sites": [["Bi", "4c", 0.0133, 0.25, 0.1743], ["Bi", "4c", 0.3393, 0.25, 0.9672], ["S", "4c", 0.0491, 0.25, 0.6286], ["S", "4c", 0.2141, 0.25, 0.3067], ["S", "4c", 0.3784, 0.25, 0.5572]], "relaxed_in": "r²SCAN+rVV10", "starting_structure": "a measured one from the Crystallography Open Database"}, "values": {"host_band_gap_eV": 1.99, "stable_charges": [2, 0], "further_charges_may_be_stable": true, "transition_levels": [{"charges": "+2/0", "above_valence_band_eV": 1.59, "below_conduction_band_eV": 0.39}]}, "ground_state": {"method": "r²SCAN+rVV10", "program": "our DFT code", "energy_above_hull_meV_per_atom": 0, "magnetic_order": "none"}, "notes_on_the_results": {"notes": ["VASP then ran HSE06 on three of the defect's structures and on the perfect cell, with the atoms held. Those are the states that were stable in r²SCAN or might become so, and the hybrid hasn't tested any other charge. The valence-band top is the perfect cell's highest level, moved by r²SCAN's step from its k-point to the true top, and the gap of 2.0 eV is HSE06's by our DFT code. These values leave out spin–orbit coupling, which narrows the ground state's gap by 0.47 eV.", "As the Fermi level rises through the gap, the defect's charge seems to go from +2 to 0. (+2/0) lies 1.59 eV above the valence-band top and 0.39 eV below the conduction-band bottom. It takes more than one electron at once (negative U), and there the charge +1 lies 0.38 eV higher by a hydrogen-like estimate. No negative state was found to be stable in the gap.", "Counting from the valence-band top, the study from r²SCAN+rVV10's energies, in the same gap, has (+2/0) at 1.55 eV.", "At a charge of +2, its 3 nearest Bi (at first 2.71 to 2.74 Å away) move about 0.35 Å outwards. At a charge of 0, its 3 nearest Bi (at first 2.71 to 2.74 Å away) move by up to 0.3 Å outwards and 0.5 Å inwards.", "No run was made at a negative charge, since the search stops where PBEsol shows no level of the defect's own for more electrons, so such a state isn't ruled out.", "The study in r²SCAN has these doubts, which the hybrid hasn't tested. With the Fermi level at the conduction-band bottom, Bi on S's site and a distant vacancy of Bi together cost 0.9 eV less, so there this vacancy may turn into such a pair. A separate search, for the crystal's doping limits, found this defect lower, with a formation energy at the valence-band top of 2.94 eV at a charge of −1 and 4.34 eV at −2, though perhaps on another site. So a stable charge or a level may be missing or wrong here.", "The remaining notes are on the crystal's structure and ground state.", "Only estimates put some other structures of this formula higher, so one may still be lower. They rest partly on a stored DFT result in ABINIT's r²SCAN, shifted by a fit to the scale of our DFT code's r²SCAN+rVV10, and partly on a structure that a learned potential relaxed, and DFT didn't."]}, "run_times": {"this_property": ["Our DFT code, r²SCAN single point, 2 runs (20 atoms): 8 s (20 k-points) and 15 s (90 k-points) on 4 vCPUs (AMD EPYC).", "Our DFT code, r²SCAN single point with band energies, 3 runs (20 atoms, 20 k-points): from 5 s (bands at 22 k-points) to 7 s (bands at 44 k-points) on 16 vCPUs (AMD EPYC), summing to 19 s.", "Our DFT code, r²SCAN single point with band energies, 3 runs (20 atoms): from 9 s (20 k-points, bands at 10 k-points) to 18 s (48 k-points, bands at 4 k-points) on 4 vCPUs (AMD EPYC), summing to 36 s.", "Our DFT code, HSE06 single point with band energies (20 atoms, 24 k-points, bands at 5 k-points): 73 s on 32 vCPUs (AMD EPYC).", "Our DFT code, r²SCAN DFPT Γ-point phonons, permittivity and Born charges with their ground state (20 atoms, 32 k-points, 108-point k-mesh for the density and further k-points of its own for the field's response): 1.8 min on 16 vCPUs (AMD EPYC).", "pydefect, finite-size charge corrections, 10 runs: 2 s each on 4 vCPUs (Intel Xeon), summing to 20 s.", "Its runs, timed or not, include those on the perfect crystal, and the semilocal search for the defect's structures."]}}